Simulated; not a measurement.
{"formula": "Sr2YCu2CoO7", "space_group": "Fmmm", "property": "orbital make-up of the electronic states", "method": {"name": "r²SCAN+U (U = 3 eV on Cu and 2.3 eV on Co), with Löwdin's projections of the states", "program": "our DFT code", "known_error": "In our tests on eleven compounds of Cr to Ni, VASP's U, which acts on other orbitals than our DFT code's, gave the d states 1 to 9 points more of the valence edge, in one made the lowest empty state another band's, and moved the d states' centre up by up to 0.4 eV and the anion's p down by up to 0.6 in the five where those were compared, while another choice of orbitals often changes a share by 10 to 60% of itself."}, "notes": ["Our DFT code projects the states on free atoms' orbitals, made orthogonal by Löwdin's method, and our own script averages over energy, so counts and shares are approximate.", "A shell's centre is the mean energy of the middle 80% of its filled states, over all its element's atoms, and its marks are the means around their 10% and 90% points. Its count includes its share of the bonds, so a formally empty shell has one too.", "What a shell has below the lowest energy that is counted, as in the 2s bands of N, O and F, is left out, so its count can be short.", "Energies are from the valence-band top, and states are counted down to −12 eV. A shell may have gaps between its marks, so its centre is a mean and needn't be a level. Weight in a distant band can pull a mark far out, and the centre too.", "The U lowers the filled states of the shell that it acts on and raises the empty ones, so these figures depend on its size.", "The shares of the highest filled and the lowest empty state are means over any states that are degenerate with them. Those within 0.3 eV can differ, since a flatter band nearby can outweigh that state.", "The rest of the states lies in shells that aren't named, such as most elements' outer s, or in no orbital, as between the atoms. Most metals' empty p shells aren't projected on, so their neighbours' counts and shares take in part of that weight.", "The empty d shell of Sr is projected on for the shares, and not for the counts.", "The d shells of Sr and Y are wide enough to take in part of the neighbours' states, so their weight in the filled states can be too high.", "The remaining notes are on the crystal's structure and ground state.", "In our tests on ten oxides and oxychlorides of divalent Cu, the gap in r²SCAN with a U missed measured ones by 0.4 eV on average, and was from 1.0 too narrow to 0.4 too wide.", "r²SCAN+U can choose the wrong magnetic order, or give one to a crystal that really has none.", "Where Cu is beyond divalent, the gap and the moments can be false: r²SCAN with a U gave both to LaCuO₃, whose films are paramagnetic metals (Wang et al., arXiv:2504.07369, 2025)."], "caution": "The crystal's structure or ground state is in some doubt; see the notes after the results.", "values": {"filled_shells": {"Y 4d": {"electrons_per_atom": 1.2, "centre_eV": -3.44, "lower_mark_eV": -5.7, "upper_mark_eV": -1.6}, "Cu 3d": {"electrons_per_atom": 9.2, "centre_eV": -3.8, "lower_mark_eV": -5.7, "upper_mark_eV": -1.5}, "Co 3d": {"electrons_per_atom": 6.9, "centre_eV": -4.22, "lower_mark_eV": -6.2, "upper_mark_eV": -0.9}, "O 2p": {"electrons_per_atom": 5.2, "centre_eV": -2.58, "lower_mark_eV": -5.3, "upper_mark_eV": -0.9}}, "shares_within_0.3_eV_of_the_valence_band_top_percent": {"O 2p": 71, "Co 3d": 12, "Cu 3d": 12, "Sr 4d": 1, "the rest": 3}, "shares_within_0.3_eV_of_the_conduction_band_bottom_percent": {"Cu 3d": 67, "O 2p": 19, "Y 4d": 1, "Co 3d": 1, "the rest": 14}, "shares_of_the_highest_filled_state_percent": {"O 2p": 71, "Co 3d": 20, "Cu 3d": 4, "Sr 4d": 2, "the rest": 3}, "shares_of_the_lowest_empty_state_percent": {"Cu 3d": 69, "O 2p": 14, "Co 3d": 1, "Y 4d": 1, "the rest": 15}, "other_spins_edge_below_the_valence_band_top_eV": 0.06, "other_spins_edge_above_the_conduction_band_bottom_eV": 0.01, "top_and_bottom_have_opposite_spins": true}, "structure": {"cell": {"a": 7.648, "b": 7.693, "c": 22.888}, "sites": [["Sr", "16m", 0, 0.2396, 0.0994], ["Y", "8c", 0, 0.25, 0.25], ["Cu", "16n", 0.2493, 0, 0.3224], ["Co", "8g", 0.3108, 0, 0], ["O", "8h", 0, 0.3283, 0], ["O", "8i", 0, 0, 0.1884], ["O", "8i", 0, 0, 0.3139], ["O", "16j", 0.25, 0.25, 0.1868], ["O", "16n", 0.2322, 0, 0.0749]], "relaxed_in": "r²SCAN+U (U = 3 eV on Cu and 2.3 eV on Co)", "starting_structure": "a calculated one from the Alexandria database"}, "ground_state": {"method": "r²SCAN+U", "program": "our DFT code", "energy_above_hull_meV_per_atom": 12, "magnetic_order": "ferrimagnetic"}, "notes_on_the_results": {"notes": ["The remaining notes are on the crystal's structure and ground state.", "The electrons with a U may settle in several states, and this is the lowest that a search found in this cell."]}, "run_times": {"this_property": ["Our DFT code, r²SCAN+U single point with density of states, 2 runs (26 atoms, 5×5×5 k-mesh, 11×11×11 k-mesh for the density of states, spin-polarised): 12 min each on 16 vCPUs (AMD EPYC).", "Of these, the runs added for the analysis of the shells (methods run: r²SCAN+U) used 3.2 vCPU-hours.", "Of these, the runs added for the analysis of the band edges (methods run: r²SCAN+U) used 3.1 vCPU-hours.", "A calculation may also rest on runs that weren't added for it."]}}